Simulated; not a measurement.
{"formula": "CsNdTe2", "space_group": "R-3m", "property": "dielectric response", "method": {"name": "r²SCAN perturbation theory for the field, and r²SCAN+rVV10 finite displacements for the vibrations, at 0 K", "program": "our DFT code", "known_error": "In our tests against measurements, in r²SCAN, electronic permittivities of main-group and closed-shell compounds were typically 4% too high (65 crystals), and static ones under 20 were 4% off (85, mostly measured at room temperature), but no tested crystal had 4f in the core without being an oxide."}, "notes": ["The indices and the reflectance, at normal incidence, hold well below the gap and above the vibrations, and the polarisability is by Clausius and Mossotti's relation. A single permittivity is a mean over directions, and the single index and the reflectance follow from the mean electronic permittivity. The principal indices are listed lowest first, and the birefringence is their spread.", "Tensors have x along a and y in the plane of a and b, and a Born tensor is that of the atom at its site's listed position, with a row for each direction of the field.", "The listed frequencies are harmonic, at Γ and transverse, with each degenerate set given once. Stability away from Γ wasn't calculated.", "The values leave out spin–orbit coupling.", "The remaining notes are on the crystal's structure and ground state.", "Nd is calculated as trivalent, with its 4f electrons held in the core, so their moment and levels are left out. Its PAW file is pslibrary's, regenerated with an added f projector that was set by agreement with VASP.", "The gap in r²SCAN+rVV10 is typically 20 to 30% too narrow, by our tests.", "With spin–orbit coupling a gap in r²SCAN+rVV10 is usually too narrow, so it needn't be nearer the real one than the gap without.", "The ground state's values with spin–orbit coupling are our DFT code's without it, plus the changes that VASP finds in r²SCAN, since our DFT code can't add it with our PAW files that hold 4f electrons in the core."], "caution": "The crystal's structure or ground state is in some doubt; see the notes after the results.", "values": {"static_permittivity": 12.5, "electronic_permittivity": 5.96, "ionic_permittivity": 6.53, "refractive_index": 2.44, "principal_refractive_indices": [2.22, 2.546, 2.546], "birefringence": 0.325, "reflectance_below_the_gap": 0.176, "electronic_polarisability_Å3_per_formula_unit": 24.5, "static_permittivity_tensor": [[14.6, 0, 0], [0, 14.6, 0], [0, 0, 8.3]], "electronic_permittivity_tensor": [[6.48, 0, 0], [0, 6.48, 0], [0, 0, 4.93]], "born_charges_e": [{"site": "Cs", "mean": 1.4, "tensor": [[1.04, 0, 0], [0, 1.04, 0], [0, 0, 2.12]]}, {"site": "Nd", "mean": 3.68, "tensor": [[4.62, 0, 0], [0, 4.62, 0], [0, 0, 1.79]]}, {"site": "Te", "mean": -2.54, "tensor": [[-2.83, 0, 0], [0, -2.83, 0], [0, 0, -1.96]]}], "infrared_active_frequencies_cm-1": [54, 82, 102, 146], "permittivity_that_each_adds": [0.07, 0.85, 5.34, 0.27], "other_optical_frequencies_cm-1": [92, 116], "highest_polar_longitudinal_frequency_cm-1": 160}, "structure": {"cell": {"a": 4.624, "c": 26.644}, "sites": [["Cs", "3a", 0, 0, 0], ["Nd", "3b", 0, 0, 0.5], ["Te", "6c", 0, 0, 0.2324]], "relaxed_in": "r²SCAN+rVV10", "starting_structure": "a measured one from the Crystallography Open Database"}, "ground_state": {"method": "r²SCAN+rVV10", "program": "our DFT code", "energy_above_hull_meV_per_atom": 0, "magnetic_order_without_4f_moments": "none"}, "notes_on_the_results": {"notes": ["Of the 6.53 that the ions add to the mean permittivity, 5.34 comes from the vibration at 102 cm⁻¹ (kinetic energy 56% Nd and 42% Te) and 0.85 from that at 82 cm⁻¹ (74% Cs and 21% Te). The polar vibrations' mean frequency, weighted by what each adds and taken over inverse squares, is 100 cm⁻¹.", "The lowest optical vibration's kinetic energy is 74% Cs and 16% Nd, and the highest one's 68% Nd and 31% Te.", "The structure's symmetry forbids piezoelectricity.", "The remaining notes are on the crystal's structure and ground state.", "The ground state's band edges weren't searched for again with spin–orbit coupling, so its gap with that may be too wide."]}, "run_times": {"this_property": ["Our DFT code, r²SCAN+rVV10 finite-difference Γ-point phonons with their ground state (4 atoms, 100 k-points): 41 s on 16 vCPUs (AMD EPYC).", "Our DFT code, r²SCAN DFPT permittivity and Born charges with their ground state (4 atoms, 100 k-points, 240-point k-mesh for the field's response in a reduced basis, 1,920-point k-mesh for the sum of the electric susceptibility): 4.1 min on 4 vCPUs (AMD EPYC).", "Together these used 27 vCPU-minutes."]}}